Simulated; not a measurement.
{"formula": "Eu2OI2", "space_group": "Ibam", "property": "magnetic moments under pressure", "method": {"name": "r²SCAN+rVV10, from cells of slightly less and more volume with the shape and atoms relaxed, at 0 K", "program": "dft", "known_error": "In our tests of r²SCAN on three strongly magnetic metals, the net moment's fall with pressure was within 12% of the measured one in two of them, but three times too small in YFe₂, and in 29 crystals whose d ln m/d ln V was 1 or more, another meta-GGA found no magnetic order in half, and typically differed by a factor of two in the rest."}, "notes": ["The values leave out spin–orbit coupling.", "The remaining notes are on the crystal's structure and ground state.", "r²SCAN can make the volume of a compound of divalent Eu 5% too small."], "caution": "The crystal's structure or ground state is in some doubt; see the notes after the results.", "structure": {"cell": {"a": 7.29, "b": 12.786, "c": 6.369}, "sites": [["Eu", "8j", 0.1755, 0.0909, 0], ["O", "4a", 0, 0, 0.25], ["I", "8j", 0.1512, 0.3502, 0]], "relaxed_in": "r²SCAN+rVV10", "starting_structure": "a calculated one from the Materials Project"}, "values": {"log_moment_slope_with_log_volume": 0.01, "hydrostatic_bulk_modulus_GPa": 30.2}, "ground_state": {"method": "r²SCAN+rVV10", "program": "dft", "energy_above_hull_meV_per_atom": 1, "magnetic_order": "ferromagnetic", "kind_of_order_is_decided_in_this_method": false}, "notes_on_the_results": {"notes": ["With 2% less and more volume (steps of 0.02 in ln V), and the shape and atoms relaxed, in the same magnetic order, the pressure changes by +0.65 and −0.56 GPa, which is a bulk modulus of 30.2 GPa. Each 1% of volume changes a by 0.74%, b by 0.10% and c by 0.16%.", "The integral of the spin density's size, which is 2.86 μB per atom, changes by −0.01% when squeezed and by +0.01% when stretched, so d ln m/d ln V is 0.01. The net moment doesn't change.", "The remaining notes are on the crystal's structure and ground state.", "The magnetic order is undecided, since the lowest states are too close to rank with confidence.", "r²SCAN puts europium's filled 4f states too high, which often closes a gap, and then makes its magnetic order unreliable. In that functional the crystal's electrons nearly fill whole bands, so the real one may well be a semiconductor.", "Spin–orbit coupling takes the ground state's density of states at the Fermi level from 0.13 to 1.13 per eV per atom. So large a change may come from a sharp peak, and is then unreliable.", "r²SCAN+rVV10 can choose the wrong magnetic order in a metal."]}, "run_times": {"this_property": ["r²SCAN+rVV10 relaxation in a fixed cell, 6 runs (10 atoms, 300 k-points, spin-polarised): from 29 s (1 step) to 55 s (4 steps) on 16 vCPUs (AMD EPYC), summing to 4.0 min."]}}